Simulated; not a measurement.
{"material": "amorphous Ge₃₅Te₃₅Se₃₀", "family": "infrared chalcogenide glasses", "design": {"base": "Ge", "second": "Te", "second_percent": 35, "third": "Se", "third_percent": 30, "fourth": null, "fourth_percent": 0}, "nominal_atomic_percent": {"Ge": 35.0, "Se": 30.0, "Te": 35.0}, "method": "One cell of this glass, which learned potentials quenched from the melt and DFT then relaxed. One cell's values scatter about the glass's. The melts were cooled under a load, which was chosen to bring six trial glasses near their measured densities. So fast a quench leaves more disorder than a real glass has, and the composition may really crystallise or unmix. VASP then calculated the cells in r²SCAN+rVV10 at one k-point, without spin. A learned potential proposes how the ions follow a strain or a field, and directions in which it slides are pinned. That can leave one cell's modulus a fifth too high. The moduli are Voigt's averages, an upper bound. Neighbours are counted within 0.4 Å of the sum of their covalent radii but not across four-membered rings, and their means are over the atoms. The mean bond length averages each kind of bond's median. The formation energy is from the elements' crystals and molecules, with no correction. The electrons' responses are plain r²SCAN's. The spectrum is of independent electrons on a finer mesh, with the empty bands raised by HSE06's shift. Tauc's line is fitted where α is 100,000 to 400,000 per cm. The index is at 1550 nm, from that spectrum alone. The index leaves out the defects' absorption, below the Tauc gap or under 0.25 eV in r²SCAN. A nearly gapless cell's index can be a fifth from the others'.", "check_against_measurements": {"summary": "Against measurements on chalcogenide films and glasses, this method's mean error, and its root-mean-square error in a change, were: density 3% low and 4% (32 cases, and 1 with no value); Young's modulus 14% low and 20% (32 cases); index 7% high and 11% (18 cases); dielectric constant κ 4% high and 24% (8 cases, and 2 with no value); Tauc gap 22% low and 29% (27 cases). Over amorphous materials of all sorts, they were 1% high and 2% for 50 bond lengths, and 1% high and 13% for 53 coordination numbers. Between like materials the Tauc gap did no better than predicting no change. There were too few cases to judge dielectric constant κ. No formation energy or thermal conductivity was compared.", "properties": {"density": {"bar": "met", "least_change_taken_as_resolved": "10%"}, "Young's modulus": {"bar": "missed, with an error in a change of 20%, against a bar of 13% and 44% for predicting no change", "least_change_taken_as_resolved": "22%"}, "refractive index": {"bar": "missed, with an error in a change of 11%, against a bar of 3.5% and 22% for predicting no change", "least_change_taken_as_resolved": "13%"}, "mean bond length": {"bar": "missed, with an error in a change of 2.7% among films, against a bar of 2% and 22% for predicting no change", "least_change_taken_as_resolved": "4%"}, "mean coordination number": {"bar": "missed, with an error in a change of 13% (15% among films), against a bar of 10% and 69% for predicting no change", "least_change_taken_as_resolved": "17%"}}, "failed": {"Tauc gap, between like materials": "an error in a change of 29%, against a bar of 9% and 24% for predicting no change"}}, "atoms_in_the_cell": {"Ge": 35, "Se": 30, "Te": 35}, "density_g_per_cm3": 4.85, "mean_coordination": 2.68, "mean_bond_length_angstrom": 2.531, "formation_energy_ev_per_atom": -0.052, "refractive_index": 3.392, "tauc_gap_ev": 0.792, "hse06_gap_between_levels_at_gamma_ev": 0.946, "failures": ["It gave no response to a field. Its Born charges missed their sum rule by over 0.1 e an atom, as a stalled run's can, and it is left out.", "It gave no elastic constants. They came out unstable, which this method's noise can cause."], "structure_from_the_learned_potential": {"cubic_cell_side_angstrom": 14.688, "positions_angstrom": {"Ge": [[6.188, 2.724, 3.738], [14.022, 13.156, 0.352], [13.519, 9.34, 0.875], [10.148, 14.224, 6.361], [13.121, 6.776, 8.511], [0.791, 6.635, 2.727], [0.369, 4.074, 9.928], [5.146, 0.904, 10.461], [11.001, 3.14, 9.198], [2.362, 12.865, 10.578], [9.507, 1.124, 4.621], [6.233, 10.468, 1.099], [4.17, 9.872, 4.636], [7.187, 2.705, 0.713], [8.92, 8.301, 1.016], [1.146, 8.647, 14.445], [3.027, 8.052, 11.08], [4.635, 4.318, 11.205], [4.459, 12.091, 2.291], [7.655, 1.099, 8.385], [2.053, 11.409, 7.208], [11.685, 1.183, 1.477], [0.319, 2.79, 2.31], [1.387, 14.393, 0.969], [10.297, 8.594, 8.464], [0.948, 11.791, 3.708], [9.98, 2.513, 13.228], [2.073, 12.023, 12.863], [10.508, 7.693, 6.136], [6.091, 9.911, 7.742], [7.086, 4.629, 10.474], [3.232, 4.615, 3.693], [7.459, 9.362, 4.663], [7.083, 7.083, 9.766], [10.344, 11.273, 6.312]], "Se": [[9.647, 14.407, 8.633], [14.026, 4.912, 1.966], [3.474, 9.441, 6.919], [3.143, 13.651, 14.235], [8.063, 3.718, 2.697], [12.222, 14.488, 14.267], [2.596, 10.256, 2.774], [1.318, 11.035, 9.447], [10.005, 14.633, 2.597], [9.284, 10.694, 8.382], [8.616, 12.554, 5.385], [11.247, 9.594, 4.939], [6.678, 4.649, 14.079], [1.917, 2.667, 4.076], [9.406, 7.406, 10.266], [12.56, 9.023, 8.997], [7.453, 1.135, 10.826], [1.115, 1.944, 0.244], [4.306, 6.321, 12.425], [12.097, 12.882, 6.352], [0.202, 10.9, 5.787], [13.962, 8.352, 3.097], [5.376, 11.863, 4.621], [2.56, 7.228, 1.185], [2.026, 6.374, 4.715], [13.377, 1.255, 3.135], [5.09, 4.311, 5.121], [11.235, 3.294, 0.473], [5.462, 8.161, 3.76], [14.397, 11.728, 13.176]], "Te": [[11.356, 1.503, 11.239], [3.927, 2.099, 12.434], [8.612, 10.513, 2.386], [8.604, 11.863, 12.18], [8.557, 3.814, 8.33], [8.536, 6.726, 4.688], [3.378, 9.764, 13.387], [0.436, 0.281, 6.546], [12.27, 5.111, 10.376], [12.54, 6.137, 6.055], [8.25, 0.776, 14.107], [4.815, 1.937, 1.602], [6.561, 12.348, 13.945], [2.898, 13.891, 7.037], [13.836, 14.457, 8.981], [10.663, 8.432, 13.765], [3.698, 4.721, 1.078], [10.804, 11.189, 13.653], [1.181, 0.564, 10.611], [0.952, 6.462, 8.645], [8.795, 4.903, 12.608], [0.805, 4.693, 12.543], [4.925, 12.993, 10.198], [0.307, 7.385, 12.269], [6.497, 7.234, 7.234], [12.239, 2.268, 7.014], [10.562, 3.448, 5.1], [3.306, 4.286, 8.962], [6.528, 8.063, 0.025], [10.233, 6.574, 2.409], [4.773, 2.096, 8.111], [6.931, 0.611, 4.952], [5.79, 9.288, 10.417], [13.282, 11.747, 2.423], [2.1, 14.14, 3.505]]}}, "structure_relaxed_by_dft": {"cubic_cell_side_angstrom": 14.752, "positions_angstrom": {"Ge": [[6.437, 2.917, 3.615], [14.001, 12.935, 0.447], [13.299, 8.82, 1.078], [10.278, 14.524, 6.47], [13.319, 6.706, 8.782], [0.823, 6.674, 2.833], [14.73, 3.805, 10.588], [4.841, 1.031, 10.443], [10.553, 2.557, 9.258], [2.333, 12.884, 10.713], [9.698, 1.238, 4.599], [6.144, 10.579, 1.06], [4.351, 9.921, 4.714], [7.544, 2.738, 0.562], [9.003, 8.607, 0.841], [0.951, 8.794, 14.523], [2.58, 7.788, 10.949], [4.783, 4.403, 11.308], [4.401, 12.241, 2.48], [7.219, 1.133, 8.165], [2.054, 11.326, 7.289], [11.897, 1.179, 1.499], [0.418, 2.772, 2.505], [1.253, 14.27, 1.192], [10.478, 8.614, 8.531], [0.69, 11.585, 3.637], [10.274, 2.214, 13.143], [2.093, 12.009, 12.983], [10.795, 7.842, 6.189], [6.293, 9.989, 7.808], [7.073, 4.537, 10.24], [3.368, 4.644, 3.652], [7.692, 9.568, 4.626], [7.213, 7.035, 9.636], [10.409, 11.444, 6.479]], "Se": [[9.523, 0.098, 8.696], [14.077, 4.881, 2.341], [3.584, 9.454, 6.955], [3.012, 13.647, 14.443], [8.318, 3.891, 2.57], [12.513, 14.613, 14.371], [2.783, 10.255, 2.947], [1.403, 11.004, 9.578], [10.17, 14.74, 2.602], [9.391, 10.703, 8.514], [8.7, 12.775, 5.609], [11.392, 9.844, 5.058], [7.102, 4.67, 13.912], [2.115, 2.677, 4.173], [9.555, 7.218, 10.159], [12.71, 8.984, 9.233], [7.136, 1.441, 10.679], [1.128, 1.81, 0.447], [4.119, 6.367, 12.393], [12.158, 13.06, 6.522], [0.186, 10.925, 5.966], [14.223, 8.5, 3.339], [5.57, 11.92, 4.714], [2.375, 7.235, 1.111], [2.257, 6.453, 4.695], [13.475, 1.278, 3.285], [5.291, 4.427, 5.028], [11.285, 3.215, 0.39], [5.725, 8.223, 3.883], [14.486, 11.713, 13.193]], "Te": [[11.986, 1.405, 11.353], [3.711, 2.285, 12.414], [8.58, 10.772, 2.265], [8.443, 12.608, 12.162], [7.847, 3.813, 7.846], [8.879, 6.937, 4.582], [3.268, 9.725, 13.436], [0.434, 0.165, 6.621], [12.246, 4.921, 10.34], [12.841, 6.3, 6.216], [8.361, 0.589, 13.959], [5.064, 2.127, 1.498], [6.24, 12.402, 13.843], [2.943, 13.75, 6.941], [13.9, 14.244, 8.998], [10.47, 9.104, 13.471], [3.731, 4.741, 1.036], [10.541, 11.791, 13.908], [1.025, 0.425, 10.768], [1.066, 5.932, 8.996], [9.083, 4.575, 12.283], [0.475, 4.753, 13.084], [4.88, 13.2, 10.271], [0.137, 7.375, 12.364], [6.73, 7.36, 7.1], [12.288, 2.216, 7.117], [10.769, 3.532, 5.201], [4.013, 4.674, 8.801], [6.571, 8.092, 0.129], [10.545, 7.023, 2.234], [3.943, 1.995, 8.143], [7.085, 0.787, 4.872], [5.954, 9.197, 10.377], [12.48, 11.328, 1.804], [2.113, 13.982, 3.654]]}}, "run_times": ["melt and quench on a learned NEP in LAMMPS, and an anneal on PET-MAD-S 1.6, 6 runs (100 atoms): 1,183 to 1,286 s each on 4 vCPUs (AMD EPYC).", "r²SCAN+rVV10 relaxation in VASP, 6 runs (100 atoms): 531 to 2,215 s each on 16 vCPUs (AMD EPYC, Intel Xeon).", "r²SCAN response to a field in VASP, 4 runs (100 atoms): 1,477 to 8,936 s each on 16 vCPUs (AMD EPYC, Intel Xeon).", "r²SCAN+rVV10 elastic constants in VASP, with no result: 1,610 s on 16 vCPUs (Intel Xeon).", "HSE06 levels in VASP, 4 runs (100 atoms): 222 to 310 s each on 16 vCPUs (AMD EPYC, Intel Xeon).", "r²SCAN optical spectrum in VASP, 4 runs (100 atoms): 619 to 725 s each on 16 vCPUs (AMD EPYC, Intel Xeon).", "r²SCAN+rVV10 force constants in VASP, 3 runs (100 atoms): 318 to 828 s each on 16 vCPUs (AMD EPYC).", "r²SCAN+rVV10 elastic constants in VASP, 5 runs (100 atoms): 626 to 1,199 s each on 16 vCPUs (AMD EPYC, Intel Xeon)."]}